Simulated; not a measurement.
{"formula": "Hg4BeSe5", "space_group": "I-4", "property": "point defect", "of": {"defect": "interstitial Be"}, "method": {"name": "HSE06 supercell at one k-point, with the atoms held where r²SCAN+rVV10 left them after a search in PBEsol, and corrected for its size", "program": "VASP 6.6.1, with our DFT code for the band gap and the permittivities, and pydefect 0.10.1 for the correction"}, "notes": ["Charges from +2 to 0 were calculated, in a supercell of 50 atoms whose images lie 11.1 Å apart. There, at one mean-value k-point, away from Γ, VASP relaxed seven defect structures with PBEsol, and then, with r²SCAN+rVV10, the best at each charge that the defect held. A relaxation stops, often at its first step in the second functional, once it is predicted to gain under 4 meV more in the first or 8 meV in the second, and that gain is counted. One that runs out of steps may have up to 50 meV left. The size correction (after Kumagai and Oba) uses a static permittivity of 18.8 to 20.0 by axis, from our DFT code's perturbation theory with r²SCAN. That functional gives this crystal a direct gap of only 0.16 eV, so the permittivity is a rough one, from a coarse k-mesh that avoids the points of high symmetry.", "A shallow level's depth isn't the hybrid's own, since the model takes its mass and permittivity from the study in r²SCAN.", "The remaining notes are on the crystal's structure and ground state.", "With spin–orbit coupling a gap in r²SCAN+rVV10 is usually too narrow, so it needn't be nearer the real one than the gap without."], "caution": "Some of these results are doubtful; see the notes after them.", "values": {"host_band_gap_eV": 0.62, "stable_charges": [2, 1, 0], "further_charges_may_be_stable": true, "transition_levels": [{"charges": "+2/+1", "above_valence_band_eV": 0.62, "below_conduction_band_eV": 0.0, "kind": "shallow donor"}, {"charges": "+1/0", "above_valence_band_eV": 0.62, "below_conduction_band_eV": 0.0, "kind": "shallow donor"}]}, "structure": {"cell": {"a": 9.336, "c": 5.957}, "sites": [["Hg", "8g", 0.1011, 0.2874, 0.4983], ["Be", "2a", 0, 0, 0], ["Se", "2c", 0, 0.5, 0.25], ["Se", "8g", 0.0843, 0.8201, 0.789]], "relaxed_in": "r²SCAN+rVV10", "starting_structure": "a calculated one, made by putting other elements into a structure from the Materials Project or the Crystallography Open Database and relaxing it with the learned potential PET-OMat"}, "ground_state": {"method": "r²SCAN+rVV10", "program": "our DFT code", "energy_above_hull_meV_per_atom": 35, "magnetic_order": "none"}, "notes_on_the_results": {"notes": ["VASP then ran HSE06 on two of the defect's structures and on the perfect cell, with the atoms held. Those are the states that were stable in r²SCAN or might become so, and the hybrid hasn't tested any other charge. The valence-band top is the perfect cell's highest level, moved by r²SCAN's step from its k-point to the true top, and the gap of 0.6 eV is HSE06's by our DFT code. Spin–orbit coupling is left out, and may narrow that gap by up to a few tenths of an eV.", "As the Fermi level rises through the gap, the defect's charge goes from +2 to +1, then 0. (+2/+1) is shallow: no deeper state of its electron was found, and a hydrogen-like model with a calculated band mass of 0.061 free-electron masses binds it by under 0.01 eV. (+1/0) is shallow: no deeper state of its electron was found, and a hydrogen-like model with a calculated band mass of 0.061 free-electron masses binds it by under 0.01 eV. No negative state was found to be stable in the gap.", "Counting from the valence-band top, the study from r²SCAN+rVV10's energies, in the same gap, has (+2/+1) shallow, under 0.01 eV from the conduction-band bottom by a hydrogen-like model; (+1/0) shallow, under 0.01 eV from the conduction-band bottom by a hydrogen-like model.", "At a charge of +2, it has 4 Se at 2.33 to 2.38 Å.", "In HSE06 some of the charge is in a band at a charge of +1, so that state is left out.", "No run was made at a negative charge, since the search stops where PBEsol shows no level of the defect's own for more electrons, so such a state isn't ruled out.", "These further numbers aren't settled. A state at a charge of +1 isn't counted, since some of the charge is in a band. If it is counted, then by HSE06's own states, at +2 and +1, (+2/+1) lies 1.03 eV inside the conduction band. The energy of so spread an electron depends on the cell. At its one k-point, the perfect crystal's lowest empty level lies 1.27 eV above the conduction-band bottom, and the electron gains up to 0.10 eV by exchange with itself.", "Only its likeliest places were calculated, so a lower one may have been missed. With so narrow a gap in r²SCAN the bands are far from parabolic, so the band mass is rough, and so is a shallow level's depth. Only the nearest neighbours are listed, so longer bonds may be left out.", "The remaining notes are on the crystal's structure and ground state.", "In r²SCAN+rVV10, a gap as narrow as this crystal's is often half the real one, or less."], "on_the_method": {"known_error": "This sort of defect wasn't checked systematically, but donors' levels deeper than 0.1 eV were 0.3 eV from measured ones on average, and anion vacancies' 0.5 eV."}}, "run_times": {"this_property": ["Our DFT code, r²SCAN single point, 2 runs (10 atoms): 8 s (32 k-points) and 15 s (160 k-points) on 4 vCPUs (AMD EPYC).", "Our DFT code, r²SCAN single point with band energies (10 atoms, 96 k-points, bands at 91 k-points): 10 s on 16 vCPUs (AMD EPYC).", "Our DFT code, r²SCAN single point with band energies, 2 runs (10 atoms, 96 k-points, bands at 3 k-points): 10 s each on 4 vCPUs (AMD EPYC).", "Our DFT code, HSE06 single point (10 atoms, 81 k-points): 86 s on 16 vCPUs (Intel Xeon).", "Our DFT code, HSE06 single point with band energies (10 atoms, 81 k-points, bands at 3 k-points): 81 s on 16 vCPUs (AMD EPYC).", "Our DFT code, r²SCAN single point with band energies (10 atoms, 81 k-points, bands at 4 k-points): 15 s on 4 vCPUs (Intel Xeon 6975P-C).", "Our DFT code, r²SCAN DFPT permittivity and Born charges with their ground state (10 atoms, 45 k-points): 12 min on 4 vCPUs (Intel Xeon 6975P-C).", "Our DFT code, r²SCAN DFPT Γ-point phonons with their ground state (10 atoms, 45 k-points): 93 min on 4 vCPUs (AMD EPYC).", "pydefect, finite-size charge corrections, 9 runs: 1 to 3 s each on 4 vCPUs, summing to 19 s.", "Its runs, timed or not, include those on the perfect crystal, and the semilocal search for the defect's structures."]}}